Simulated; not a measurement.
{"formula": "AgHg2AlTe4", "space_group": "I-42m", "property": "point defect", "of": {"defect": "Ag on Hg's site"}, "method": {"name": "r²SCAN+rVV10 supercell at one k-point, searched from several starting structures in PBEsol, corrected for its size, and set against HSE06's band edges", "program": "VASP 6.6.1, with our DFT code for the band edges and the permittivity, and pydefect 0.10.1 for the correction", "known_error": "This sort of defect wasn't checked systematically, but donors' levels deeper than 0.1 eV were 0.4 eV from measured ones on average, and anion vacancies' 0.6 eV; formation energies were 0.5 eV off for Schottky and Frenkel pairs, nearly all in halides, and a like calculation of neutral oxygen vacancies was 0.8 eV off."}, "notes": ["Charges from +1 to −3 were calculated, in a supercell of 48 atoms whose images lie 11.9 Å apart. There, at one mean-value k-point, away from Γ, VASP relaxed 13 defect structures with PBEsol, and then, with r²SCAN+rVV10, the best at each charge that the defect held. A relaxation stops, often at its first step in the second functional, once it is predicted to gain under 4 meV more in the first or 8 meV in the second, and that gain is counted. One that runs out of steps may have up to 50 meV left. The size correction (after Kumagai and Oba) uses a static permittivity of 14.5 to 18.3 by axis.", "Where Ag has a partly filled d or f shell, its levels are less sure, since r²SCAN misplaces such a shell.", "The remaining notes are on the crystal's structure and ground state.", "The ground state's two gaps alone don't show whether spin–orbit coupling has inverted the bands.", "r²SCAN+rVV10 puts Cu's and Ag's filled d levels too high, so such a compound's gap is typically 0.6 to 1.1 eV too narrow, and can close.", "With spin–orbit coupling a gap in r²SCAN+rVV10 is usually too narrow, unless the bands are inverted, so it needn't be nearer the real one than the gap without."], "caution": "Some of these results are doubtful; see the notes after them.", "structure": {"cell": {"a": 6.433, "c": 12.531}, "sites": [["Ag", "2a", 0, 0, 0], ["Hg", "4d", 0, 0.5, 0.25], ["Al", "2b", 0, 0, 0.5], ["Te", "8i", 0.2401, 0.2401, 0.3834]], "relaxed_in": "r²SCAN+rVV10", "starting_structure": "a calculated one from the Alexandria database"}, "values": {"host_band_gap_eV": 0.97, "stable_charges": [0, -1], "transition_levels": [{"charges": "0/-1", "above_valence_band_eV": 0.05, "below_conduction_band_eV": 0.92, "kind": "probably a shallow acceptor"}], "formation_energy_with_fermi_level_at_valence_band_top_eV": {"0": 0.64, "-1": 0.69}, "formation_energy_with_fermi_level_in_mid_gap_eV": 0.2, "growth_for_these_energies": {"favours_the_defect": "most", "chemical_potentials_from_elements_at_0_K_eV": {"Ag": -0.12, "Hg": -0.32}, "in_equilibrium_with": ["elemental Te", "solid HgTe from the Materials Project", "solid Ag₂Te from the Materials Project"]}, "opposite_growth": {"chemical_potentials_from_elements_at_0_K_eV": {"Ag": -0.01, "Hg": -0.01}, "in_equilibrium_with": ["solid AgAlTe₂ from the Materials Project", "solid Ag₃Hg from the Materials Project", "solid HgAl₂Te₄ from the Materials Project"], "adds_to_formation_energy_eV": 0.19}, "unpaired_electrons": {"0": 1, "-1": 0}}, "ground_state": {"method": "r²SCAN+rVV10", "program": "our DFT code", "energy_above_hull_meV_per_atom": 2, "magnetic_order": "none"}, "notes_on_the_results": {"notes": ["Aligned by the mean electrostatic potential, HSE06's valence-band top lies 0.25 eV below r²SCAN+rVV10's, and its conduction-band bottom 0.19 eV above r²SCAN+rVV10's, whose gap is 0.53 eV with the supercell's settings. These values leave out spin–orbit coupling, which narrows the ground state's gap by 0.21 eV. Unless it is said below, a deep level stays put while those edges move, so its depth changes by that edge's shift.", "At a charge of 0 the hole has a wide orbital made of the band's own states, so that hole's energy is counted from the valence-band top, and moves with it from r²SCAN to HSE06.", "At a charge of −1, it has 4 Te at 2.75 Å, where Hg had 4 Te at 2.82 Å. At a charge of 0, with one unpaired electron, it has 4 Te at 2.75 Å, where Hg had 4 Te at 2.82 Å.", "These energies put the crystal 2 meV per atom above its competing phases of other formulas, which is within the functional's error, so it is taken as level with them, which narrows the chemical potentials' range or fixes them.", "With the Fermi level less than 0.28 eV below the conduction-band bottom its energy is below zero, so it would form until it had pushed the Fermi level back.", "The level (0/−1) is probably shallow, since nearly all of its depth is the correction for the cell's size. Only the nearest neighbours are listed, so longer bonds may be left out."]}, "run_times": {"this_property": ["Our DFT code, r²SCAN single point, 2 runs (8 atoms): 5 s (32 k-points) and 15 s (147 k-points) on 4 vCPUs (AMD EPYC).", "Our DFT code, r²SCAN single point with band energies, 3 runs (8 atoms): from 11 s (75 k-points, bands at 4 k-points) to 24 s (5×5×5 k-mesh, bands at 61 k-points) on 4 vCPUs (AMD EPYC), summing to 50 s.", "Our DFT code, HSE06 single point with band energies (8 atoms, 75 k-points, bands at 2 k-points): 68 s on 16 vCPUs (AMD EPYC).", "Our DFT code, HSE06 single point (8 atoms, 75 k-points): 53 s on 16 vCPUs (AMD EPYC).", "Our DFT code, r²SCAN DFPT Γ-point phonons, permittivity and Born charges with their ground state (8 atoms, 147 k-points, further k-points of its own for the field's response): 84 s on 16 vCPUs (AMD EPYC).", "pydefect, finite-size charge corrections, 12 runs: 2 to 3 s each on 4 vCPUs (AMD EPYC), summing to 28 s.", "Its runs, timed or not, include those on the perfect crystal, and any on an element, but not those behind its hull of competing phases."]}}